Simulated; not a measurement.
{"formula": "GdAg2", "space_group": "I4/mmm", "property": "relaxed structure and ground state", "method": {"name": "rev-vdW-DF2", "program": "VASP 6.6.1", "in_general": "The crystal is relaxed with density functional theory in VASP, a plane-wave PAW code, using rev-vdW-DF2, a nonlocal van der Waals functional, with spin. DFT starts from a learned potential's guess (PET-MAD or PET-OMat) where that lies near the starting structure, and from the starting structure too where the guess goes far. A few collinear magnetic orders are tried wherever a moment survives, and the relaxation keeps the starting symmetry unless such an order lowers it. All this is at 0 K, for perfectly ordered crystals, without zero-point energy, spin–orbit coupling or a Hubbard U. VASP gives the energies, forces and stresses, and our own optimiser moves the atoms and the cell, with the stress corrected for the finite cutoff."}, "structure": {"cell": {"a": 3.744, "c": 9.284}, "sites": [["Gd", "2a", 0, 0, 0], ["Ag", "4e", 0, 0, 0.3286]], "relaxed_in": "rev-vdW-DF2", "starting_structure": "a measured one from the Crystallography Open Database", "before_relaxation": {"space_group": "I4/mmm", "cell": {"a": 3.743, "c": 9.352}, "sites": [["Gd", "2a", 0, 0, 0], ["Ag", "4e", 0, 0, 0.327]]}}, "values": {"volume_Å3_per_atom": 21.69, "density_g_per_cm3": 9.52, "formation_energy_eV_per_atom": -0.312, "band_gap_eV": 0.0, "magnetic_order": "antiferromagnetic", "net_spin_moment_μB_per_formula_unit": 0.0, "largest_atomic_spin_moment_μB": 6.98}, "measured": ["Measured at an unlisted temperature: a = 3.743 Å and c = 9.352 Å (Gignoux et al., Journal of Magnetism and Magnetic Materials, 1991; COD 1509804). The relaxed volume is 0.7% smaller. In the measured cell, the relaxed fractional coordinates put every atom within 0.02 Å of its measured place."], "notes_on_the_results": {"notes": ["Relaxed GdAg₂: space group I4/mmm, 3 atoms in the primitive cell, 21.69 Å³ per atom, 9.52 g/cm³", "Neighbours: Gd has 10 Ag (2 at 3.05 and 8 at 3.09 Å) and 4 Gd at 3.74 Å. Ag has 5 Ag (4 at 3.02 and 1 at 3.18 Å) and 5 Gd (1 at 3.05 and 4 at 3.09 Å).", "Formation energy: −0.312 eV per atom, from hcp Gd (space group P6_3/mmc, antiferromagnetic in rev-vdW-DF2, unlike the real metal) and fcc Ag (space group Fm-3m).", "Magnetism: antiferromagnetic, with no net moment. Spins are opposed in all of the Gd–Gd pairs at 3.74 Å and in none at 5.30 Å. The spins form alternating (110) layers, 2.6 Å apart. The moments within atomic spheres, whose radii are about 0.4 of each atom's shortest bond and so grow with it, are Gd ±6.98 μB.", "This is the lowest state found from four collinear starts. On the structure relaxed from parallel spins, rougher runs with fewer k-points give the states these energies in meV per Gd, by the share of Gd–Gd pairs that are opposed: this order (all at 3.74 Å, none at 5.30 Å and half at 5.34 Å), −6.8; half at 3.74 Å, all at 5.30 Å and half at 5.34 Å, −5.3; none at 3.74 Å, none at 5.30 Å and all at 5.34 Å, −0.1; parallel, 0. With the full k-points, and relaxed only where that promised a gain, this state lies 7.7 meV per Gd below parallel spins. This order promised next to none, so its structure is the one to which the parallel start relaxed.", "Band gap (rev-vdW-DF2): none, so it is a metal. The density of states at the Fermi level, averaged over about 0.1 eV, is 0.54 per eV per atom."]}, "run_times": {"this_calculation": ["VASP, rev-vdW-DF2 single point, 8 runs (spin-polarised): from 25 s (3 atoms, 392 k-points, light settings) to 7.2 min (6 atoms, 800 k-points) on 16 vCPUs, summing to 16 min.", "The learned potential PET-OMat, finite-difference Hessian to precondition DFT's relaxation, 2 runs (3 atoms): 7 s each on 4 vCPUs (Intel Xeon).", "VASP, rev-vdW-DF2 relaxation, 2 runs (3 atoms, spin-polarised, 3 steps): 2.4 min (288 k-points) and 6.9 min (1,600 k-points) on 16 vCPUs (Intel Xeon).", "VASP, rev-vdW-DF2 single point with band energies (6 atoms, 800 k-points, bands at 166 k-points, spin-polarised): 16 min on 16 vCPUs (Intel Xeon).", "Together these used 11 vCPU-hours."]}}